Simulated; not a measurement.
{"formula": "Er2ZrS5", "space_group": "Pnma", "property": "band gap", "method": {"name": "HSE06, without phonons or spin–orbit coupling", "program": "our DFT code", "known_error": "In our tests on six semiconductors with 4f electrons in the core, HSE06's gap was narrower than the measured one, mostly an edge of absorption, by 0.35 eV on average and by up to 0.6."}, "notes": ["Real 4f levels can lie within the gap, and absorb light below it.", "The remaining notes are on the crystal's structure and ground state.", "Er is calculated as trivalent, with its 4f electrons held in the core, so their moment and levels are left out. Its PAW file is pslibrary's, regenerated with an added f projector that was set by agreement with VASP."], "values": {"band_gap_eV": 2.07, "gap_type": "direct", "valence_top_at": "Γ", "conduction_bottom_at": "Γ", "least_direct_gap_eV": 2.07}, "structure": {"cell": {"a": 11.552, "b": 7.673, "c": 7.215}, "sites": [["Er", "8d", 0.1797, 0.003, 0.0178], ["Zr", "4c", 0.4946, 0.25, 0.0783], ["S", "4c", 0.2088, 0.25, 0.3058], ["S", "4c", 0.3186, 0.25, 0.828], ["S", "4c", 0.4976, 0.25, 0.4508], ["S", "8d", 0.0971, 0.037, 0.6594]], "relaxed_in": "r²SCAN", "starting_structure": "a calculated one from the Materials Project"}, "ground_state": {"method": "r²SCAN", "program": "our DFT code", "energy_above_hull_meV_per_atom": 11, "band_gap_eV": 1.59, "magnetic_order_without_4f_moments": "none"}, "run_times": {"this_property": ["Our DFT code, HSE06 single point with band energies (32 atoms, 18 k-points, bands at 4 k-points): 6.2 min on 32 vCPUs (AMD EPYC)."]}}